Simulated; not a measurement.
{"formula": "Fr3MnF6", "space_group": "I4/mmm", "property": "electric field gradients and quadrupole couplings", "method": {"name": "r²SCAN+U (U = 1.7 eV on Mn)", "program": "dft", "known_error": "In our tests on 74 crystals, none a known magnet or with a U, 83 quadrupole couplings lay typically 10% from the measured ones, but small ones can be far off, and in four salts with nearly degenerate d orbitals Fe's Mössbauer splittings were mostly 1.6 to 3 times too large."}, "notes": ["The gradients are for atoms at rest. Vzz is the tensor's principal value of largest size. A coupling is the size of eQVzz/h, for the isotope's tabulated quadrupole moment Q (Stone, IAEA, INDC(NDS)-0833, 2021). A site's number counts its element's sites in the structure's order.", "We haven't compared a gradient at Fr1 and Fr2 with measurement, so the known error doesn't cover it.", "The gradients are those of the magnetic state, whose order, uneven filling of the orbitals or slight distortion can give a site a gradient or an asymmetry that the structure's symmetry forbids. Where it makes a site's atoms differ, the largest is given. An NQR line leaves out the hyperfine field of that order, which would split it.", "The values leave out spin–orbit coupling.", "The remaining notes are on the crystal's structure and ground state.", "Nearly all the compounds of Fr from which the hull is built are copies of like elements' compounds, so a missing competing phase is likelier than usual.", "In our tests on five chlorides and bromides, the gap in r²SCAN with a U was up to 1.5 eV too narrow. We have tested no fluoride, whose gap may be several eV too narrow.", "r²SCAN+U can choose the wrong magnetic order, or give one to a crystal that really has none.", "With a U, an order of the d orbitals can distort a crystal far more than it really does."], "caution": "The crystal's structure or ground state is in some doubt; see the notes after the results.", "values": {"sites": {"Fr1": {"Vzz_1e21_V_per_m2": -7.97, "asymmetry": 0.0}, "Fr2": {"Vzz_1e21_V_per_m2": 5.41, "asymmetry": 0.0}, "Mn": {"Vzz_1e21_V_per_m2": -8.74, "asymmetry": 0.0, "Vzz_axis": "along c", "isotope": "55Mn", "quadrupole_coupling_size_MHz": 69.7, "highest_NQR_line_MHz": 20.9}, "F1": {"Vzz_1e21_V_per_m2": 2.76, "asymmetry": 0.0}, "F2": {"Vzz_1e21_V_per_m2": 8.64, "asymmetry": 0.05}}}, "structure": {"cell": {"a": 6.704, "c": 9.946}, "sites": [["Fr", "2a", 0, 0, 0], ["Fr", "4d", 0, 0.5, 0.25], ["Mn", "2b", 0, 0, 0.5], ["F", "4e", 0, 0, 0.2885], ["F", "8h", 0.3025, 0.3025, 0]], "relaxed_in": "r²SCAN+U (U = 1.7 eV on Mn)", "starting_structure": "a guess, made by putting other elements into another crystal's structure, with its cell estimated from like compounds, by learned potentials and a fit to DFT's volumes"}, "ground_state": {"method": "r²SCAN+U", "program": "dft", "energy_above_hull_meV_per_atom": 13, "magnetic_order": "ferromagnetic", "kind_of_order_is_decided_in_this_method": false}, "notes_on_the_results": {"notes": ["By Löwdin's projections, Mn's d orbitals hold 4.87 electrons, and dxy + dx²−y² − (dxz + dyz)/2 − dz² is −0.56, with z along the axis of Vzz. These counts move charge from anions to cations, so they compare only between sites with like neighbours, and to about 0.03 electron. A positive imbalance makes Vzz more positive, but uneven p orbitals, which aren't counted, often outweigh it.", "The remaining notes are on the crystal's structure and ground state.", "The crystal's relaxation began in space group Fm-3m with 10 atoms in the primitive cell, and didn't keep that symmetry.", "Another structure of this formula, one built by analogy in space group P2_1/c, lies 5 meV per atom below the crystal.", "The magnetic order is undecided, since the lowest states are too close to rank with confidence.", "The gap depends on the order: in r²SCAN+U and on the same k-points, another state, with opposed spins and no net moment, has a gap that is 0.24 eV wider.", "The electrons with a U may settle in several states, and this is the lowest that a search found in this cell."]}, "run_times": {"this_property": ["r²SCAN+U single point with electric field gradients (10 atoms, 6×6×6 k-mesh, spin-polarised): 57 s on 4 vCPUs (Intel Xeon).", "r²SCAN+U single point (10 atoms, 6×6×6 k-mesh, spin-polarised): 76 s on 4 vCPUs (Intel Xeon).", "Together these used 8.9 vCPU-minutes."]}}